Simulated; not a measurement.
{"material": "amorphous SiO₂/largely crystalline HfO₂ with an oxide layer of 75% Ge and 25% Pa", "family": "dipole layers between amorphous silica and largely crystalline hafnia", "design": {"dopant": "Pa", "codopant": "Ge", "share": 75}, "added_cations_1e14_per_cm2": {"Ge": 5.44, "Pa": 1.81}, "method": "Learned potentials made this structure. NEP89 quenched the two films, and PET-MAD relaxed them, and then, with every mass set to 25 u, melted the middle of the stack at 5000 K, held it at 3200 K for 4.5 ps, cooled it to 1400 K in 9 ps and then to 100 K, and relaxed it. r²SCAN at 500 eV (PAW, Γ point, dipole correction) then relaxed it for up to 12 steps, towards 0.12 eV/Å. Atoms tagged 0 stayed where the potentials put them, and those tagged 2 moved as one body. The undoped stacks' and crystalline oxides' values were calculated beforehand in the DFT code, with the same PAW files. A threshold shift is the vacuum step of a blank, which is the same stack with a layer of HfO₂, less this stack's.", "check_against_measurements": "This method missed its check: for six elements, differences between mean shifts were 0.32 V off, where 0.25 was allowed and predicting no change gives 0.44. That supports a large change's direction, and not its size. The other quantities are unchecked. No measured shift was compared for Ge. No measured shift was compared for Pa.", "limits": "There is no silicon channel, gate metal or fixed charge, and the layer was put at the interface by hand. The potentials have no explicit long-range electrostatics. PET-MAD's energies favour large dipoles more than r²SCAN's do, so it probably exaggerates differences between layers. The slab's free faces can set its gap. The melt's height is fixed by an assumed volume for each oxide, which the added thickness mostly repeats.", "note": "This is one small glass. Its step scatters from glass to glass by 0.6 to 1.2 V, depending on the layer, so only the mean of many is a prediction. A state's shares are as the DFT code divides it among the atoms, and another division would give other shares.", "zero_of_the_shifts": "The blank only adds HfO₂ to HfO₂, which should shift nothing, yet its vacuum step lies 0.26 ± 0.05 V from that of the stack with no layer, for an unknown cause. So the zero of these shifts is unsure by about that much, and those from the blank were mostly more negative than the measured ones. This layer's mean shift is negative from the blank and positive from the stack with no layer, so the calculation doesn't show which way it moves a threshold.", "threshold_shift_of_all_cells_V": {"mean": -0.126, "standard_error": 0.066, "cells": 125, "mean_from_the_stack_with_no_layer": 0.135}, "r2SCAN": {"vacuum_step_hafnia_less_silica_eV": -2.09, "slab_gap_eV": 2.989, "highest_filled_state_shares": {"O": 0.88, "Si": 0.01, "Hf": 0.02, "Ge": 0.0, "Pa": 0.09}, "lowest_empty_state_shares": {"O": 0.11, "Si": 0.0, "Hf": 0.01, "Ge": 0.01, "Pa": 0.87}, "threshold_shift_V": 0.228, "largest_force_left_eV_per_angstrom": 0.051, "dopants": {"Ge": {"effective_coordination_number": 4.09, "oxygen_bond_angstrom": 1.773, "share_of_its_oxygens_on_Si": 0.16, "share_of_its_oxygens_on_Hf": 0.47}, "Pa": {"effective_coordination_number": 4.96, "oxygen_bond_angstrom": 2.135, "share_of_its_oxygens_on_Si": 0.2, "share_of_its_oxygens_on_Hf": 0.5}}, "Si_O_Si_bridges": 45, "oxygens_on_one_Si": 6, "O_O_bonds": 0}, "structure_from_the_learned_potentials": {"cell_angstrom": [10.5, 10.5, 29.0], "elements": "O O O O Si O Si O O O O O Si O O Si Si Si O Si Si O O O Si O Si O O Si O O O Si O O O O O Si Si O O Si O O O O O Si Si O O O O O O Si Si O Si O O O Si Si O O Si O O Si O Hf Hf O O O O O O O O O O O O Hf O O Hf Hf O O O Hf Hf O O Hf O Hf Hf O Hf Hf Hf Hf O O Hf O Hf O O O O O O O O O O Hf O O O O Hf Hf Hf Hf O O O O Hf O Hf O O Hf O O O O O O Ge O O O O O O O Ge Pa O Pa Ge O Ge Ge O O O Ge O", "tags": "0100111100100001010001101111000100100000111011001000101111110001101011012121122222111221122212221112111211211122221211112111212221121222222121111111111111111111111111111", "positions_angstrom": [[7.958, 3.794, 7.55], [6.097, 8.448, 9.942], [5.118, 6.359, 5.25], [9.864, 5.05, 6.0], [2.9, 9.68, 9.481], [1.113, 2.91, 9.887], [3.452, 5.303, 10.284], [5.846, 1.727, 11.417], [9.252, 0.925, 7.702], [0.346, 1.408, 5.569], [2.046, 6.085, 13.634], [6.62, 9.999, 7.564], [1.799, 3.466, 8.513], [5.679, 4.941, 7.339], [5.818, 0.955, 5.391], [10.002, 9.016, 11.323], [1.825, 1.175, 6.246], [4.522, 1.445, 12.29], [1.164, 7.209, 6.457], [4.845, 2.131, 5.942], [5.746, 4.946, 5.706], [6.747, 3.226, 9.607], [4.058, 4.95, 11.758], [1.703, 10.051, 6.252], [1.73, 1.724, 10.846], [3.148, 2.018, 11.603], [6.134, 6.809, 10.14], [4.658, 6.244, 9.669], [5.318, 7.782, 7.58], [0.31, 5.913, 7.031], [3.46, 8.271, 5.905], [10.18, 5.604, 12.503], [8.858, 8.914, 8.731], [5.643, 9.071, 8.513], [3.041, 8.858, 10.865], [2.117, 8.838, 8.331], [7.311, 4.863, 5.242], [4.976, 3.59, 5.19], [1.847, 2.175, 7.534], [2.095, 8.552, 6.732], [8.854, 7.357, 9.156], [9.31, 10.002, 12.429], [7.734, 0.707, 9.747], [9.296, 1.217, 6.072], [7.87, 6.465, 14.06], [3.196, 4.113, 9.185], [4.357, 10.012, 8.831], [9.771, 6.56, 8.057], [7.475, 6.475, 9.248], [6.4, 3.652, 8.023], [5.002, 7.804, 5.98], [8.697, 2.614, 5.496], [9.28, 7.659, 10.71], [8.28, 0.032, 5.523], [10.199, 10.183, 10.136], [8.455, 2.041, 11.778], [4.411, 7.575, 12.607], [9.003, 10.488, 9.027], [7.227, 1.984, 10.639], [0.749, 8.225, 12.024], [6.719, 10.214, 5.927], [3.318, 1.574, 5.668], [5.481, 2.404, 7.452], [0.601, 1.443, 11.955], [9.616, 1.137, 12.592], [8.514, 4.124, 6.054], [2.136, 0.546, 9.802], [6.064, 8.851, 5.302], [4.977, 6.046, 12.584], [3.498, 7.411, 15.819], [1.253, 4.799, 7.764], [3.633, 8.964, 12.381], [6.298, 2.463, 21.986], [8.686, 9.506, 19.601], [7.763, 2.46, 23.379], [8.741, 9.107, 15.398], [10.079, 4.176, 20.104], [1.045, 5.963, 21.989], [1.046, 9.468, 21.986], [1.048, 2.466, 21.996], [9.021, 9.476, 21.788], [3.809, 7.717, 23.745], [4.561, 2.328, 18.228], [1.268, 4.4, 16.282], [4.882, 4.146, 20.069], [6.615, 4.209, 23.808], [3.772, 9.477, 21.79], [3.488, 9.488, 19.738], [9.846, 3.03, 17.699], [3.808, 4.215, 23.756], [5.185, 7.711, 22.28], [7.768, 5.96, 23.378], [9.812, 8.931, 17.965], [1.37, 7.716, 23.798], [9.024, 2.464, 21.797], [5.179, 0.713, 22.278], [5.767, 4.048, 18.228], [4.491, 4.114, 16.449], [7.568, 4.549, 19.296], [10.429, 0.716, 22.281], [4.9, 0.67, 20.149], [6.098, 7.868, 18.339], [6.084, 0.712, 18.402], [6.621, 7.711, 23.804], [3.582, 6.023, 19.655], [8.701, 2.64, 19.35], [7.768, 9.465, 23.375], [3.334, 2.477, 19.78], [10.165, 0.748, 19.69], [1.837, 9.606, 18.377], [2.518, 5.963, 23.375], [6.295, 9.462, 21.99], [2.516, 2.464, 23.383], [9.055, 4.215, 23.752], [7.2, 7.083, 16.826], [1.364, 0.713, 23.807], [2.321, 0.736, 20.073], [2.359, 4.275, 19.772], [4.755, 9.423, 18.184], [7.114, 2.502, 18.045], [9.055, 0.713, 23.753], [10.199, 7.79, 20.157], [5.679, 0.939, 16.379], [8.863, 6.002, 19.742], [6.612, 0.713, 23.804], [7.626, 7.634, 19.704], [3.806, 0.716, 23.752], [1.367, 4.217, 23.81], [10.433, 7.716, 22.276], [0.11, 2.61, 15.608], [0.972, 7.681, 18.469], [10.432, 4.213, 22.284], [7.275, 9.578, 18.133], [9.022, 5.966, 21.792], [9.06, 7.717, 23.745], [3.775, 5.961, 21.792], [2.517, 9.468, 23.373], [3.773, 2.468, 21.798], [5.18, 4.21, 22.283], [1.043, 8.51, 16.086], [6.296, 5.959, 21.993], [0.905, 4.354, 18.27], [4.906, 7.744, 20.158], [10.176, 6.036, 18.25], [9.818, 1.387, 14.185], [4.66, 2.086, 13.758], [4.493, 10.32, 12.445], [2.082, 2.423, 15.057], [1.091, 0.718, 18.607], [7.711, 0.834, 19.822], [9.903, 6.545, 15.497], [2.558, 9.068, 13.605], [1.998, 6.021, 10.666], [6.326, 6.245, 11.656], [3.13, 10.359, 15.952], [2.395, 7.706, 19.935], [2.637, 8.84, 15.324], [3.12, 5.339, 15.304], [9.468, 3.918, 14.661], [3.964, 1.802, 15.756], [10.128, 9.571, 16.331], [0.158, 0.687, 16.804], [1.145, 6.502, 12.145], [9.422, 5.532, 14.09], [5.094, 6.026, 18.259], [4.91, 5.49, 14.092], [2.245, 6.095, 18.022], [8.31, 7.364, 15.532], [1.834, 2.287, 18.185]]}, "structure_after_r2SCAN": {"cell_angstrom": [10.5, 10.5, 29.0], "elements": "O O O O Si O Si O O O O O Si O O Si Si Si O Si Si O O O Si O Si O O Si O O O Si O O O O O Si Si O O Si O O O O O Si Si O O O O O O Si Si O Si O O O Si Si O O Si O O Si O Hf Hf O O O O O O O O O O O O Hf O O Hf Hf O O O Hf Hf O O Hf O Hf Hf O Hf Hf Hf Hf O O Hf O Hf O O O O O O O O O O Hf O O O O Hf Hf Hf Hf O O O O Hf O Hf O O Hf O O O O O O Ge O O O O O O O Ge Pa O Pa Ge O Ge Ge O O O Ge O", "tags": "0100111100100001010001101111000100100000111011001000101111110001101011012121122222111221122212221112111211211122221211112111212221121222222121111111111111111111111111111", "positions_angstrom": [[7.958, 3.794, 7.55], [6.107, 8.454, 9.936], [5.118, 6.359, 5.25], [9.864, 5.05, 6.0], [2.894, 9.698, 9.449], [1.081, 2.923, 9.868], [3.448, 5.339, 10.235], [5.873, 1.803, 11.329], [9.252, 0.925, 7.702], [0.346, 1.408, 5.569], [2.089, 6.322, 13.548], [6.62, 9.999, 7.564], [1.799, 3.466, 8.513], [5.679, 4.941, 7.339], [5.818, 0.955, 5.391], [9.986, 9.056, 11.28], [1.825, 1.175, 6.246], [4.541, 1.51, 12.149], [1.164, 7.209, 6.457], [4.845, 2.131, 5.942], [5.746, 4.946, 5.706], [6.776, 3.287, 9.596], [4.017, 5.038, 11.733], [1.703, 10.051, 6.252], [1.718, 1.735, 10.801], [3.152, 2.066, 11.499], [6.136, 6.813, 10.099], [4.667, 6.249, 9.613], [5.318, 7.782, 7.58], [0.31, 5.913, 7.031], [3.46, 8.271, 5.905], [10.258, 5.628, 12.368], [8.858, 8.914, 8.731], [5.643, 9.071, 8.513], [3.033, 8.854, 10.81], [2.117, 8.838, 8.331], [7.311, 4.863, 5.242], [4.976, 3.59, 5.19], [1.847, 2.175, 7.534], [2.095, 8.552, 6.732], [8.857, 7.357, 9.149], [9.274, 10.045, 12.367], [7.732, 0.724, 9.725], [9.296, 1.217, 6.072], [7.852, 6.627, 13.824], [3.197, 4.11, 9.183], [4.357, 10.012, 8.831], [9.771, 6.56, 8.057], [7.479, 6.474, 9.228], [6.4, 3.652, 8.023], [5.002, 7.804, 5.98], [8.697, 2.614, 5.496], [9.272, 7.677, 10.704], [8.28, 0.032, 5.523], [10.208, 10.21, 10.096], [8.486, 2.103, 11.715], [4.445, 7.694, 12.567], [8.994, 10.491, 9.01], [7.263, 2.031, 10.583], [0.748, 8.306, 11.982], [6.719, 10.214, 5.927], [3.318, 1.574, 5.668], [5.481, 2.404, 7.452], [0.613, 1.441, 11.928], [9.609, 1.168, 12.523], [8.514, 4.124, 6.054], [2.121, 0.556, 9.765], [6.064, 8.851, 5.302], [4.946, 6.141, 12.535], [3.527, 7.826, 15.692], [1.253, 4.799, 7.764], [3.676, 9.066, 12.277], [6.251, 2.77, 21.661], [8.643, 9.794, 19.29], [7.716, 2.767, 23.054], [8.678, 9.331, 15.108], [10.034, 4.486, 19.801], [0.998, 6.27, 21.664], [0.998, 9.774, 21.661], [1.001, 2.773, 21.671], [8.974, 9.783, 21.463], [3.762, 8.024, 23.42], [4.534, 2.593, 17.939], [1.228, 4.633, 16.02], [4.843, 4.445, 19.755], [6.568, 4.515, 23.483], [3.725, 9.784, 21.464], [3.447, 9.773, 19.423], [9.812, 3.301, 17.44], [3.76, 4.522, 23.43], [5.138, 8.018, 21.954], [7.721, 6.267, 23.052], [9.75, 9.212, 17.655], [1.323, 8.023, 23.473], [8.976, 2.771, 21.472], [5.132, 1.02, 21.953], [5.733, 4.338, 17.928], [4.398, 4.371, 16.264], [7.525, 4.852, 19.0], [10.382, 1.023, 21.956], [4.856, 0.966, 19.843], [6.063, 8.164, 18.015], [6.057, 1.001, 18.092], [6.574, 8.018, 23.479], [3.549, 6.318, 19.329], [8.645, 2.943, 19.066], [7.721, 9.772, 23.05], [3.292, 2.763, 19.468], [10.138, 1.028, 19.443], [1.775, 9.885, 18.116], [2.47, 6.27, 23.05], [6.248, 9.769, 21.664], [2.469, 2.771, 23.058], [9.008, 4.522, 23.427], [7.196, 7.315, 16.56], [1.316, 1.02, 23.482], [2.288, 1.027, 19.784], [2.329, 4.581, 19.451], [4.718, 9.714, 17.887], [7.079, 2.807, 17.746], [9.008, 1.019, 23.428], [10.152, 8.089, 19.836], [5.636, 1.191, 16.104], [8.81, 6.311, 19.422], [6.565, 1.02, 23.479], [7.572, 7.927, 19.397], [3.758, 1.023, 23.426], [1.32, 4.524, 23.485], [10.386, 8.023, 21.951], [0.112, 2.829, 15.397], [0.914, 7.974, 18.14], [10.384, 4.519, 21.959], [7.238, 9.861, 17.826], [8.975, 6.273, 21.467], [9.012, 8.024, 23.42], [3.728, 6.268, 21.467], [2.469, 9.775, 23.048], [3.725, 2.775, 21.472], [5.133, 4.516, 21.958], [0.974, 8.803, 15.815], [6.249, 6.266, 21.668], [0.846, 4.64, 17.991], [4.864, 8.037, 19.836], [10.14, 6.325, 17.946], [9.791, 1.434, 14.121], [4.667, 2.188, 13.596], [4.578, 10.388, 12.262], [2.048, 2.629, 14.806], [1.041, 0.998, 18.337], [7.678, 1.13, 19.505], [9.892, 6.749, 15.241], [2.572, 9.334, 13.44], [2.003, 6.088, 10.566], [6.301, 6.264, 11.619], [3.016, 10.705, 15.818], [2.353, 7.97, 19.594], [2.6, 9.191, 15.157], [3.087, 5.761, 15.306], [9.373, 4.061, 14.48], [3.926, 2.09, 15.541], [10.049, 9.877, 16.017], [0.1, 0.954, 16.604], [1.178, 6.6, 12.044], [9.386, 5.672, 13.888], [5.045, 6.322, 17.931], [4.844, 5.654, 14.062], [2.22, 6.374, 17.649], [8.307, 7.581, 15.259], [1.786, 2.566, 17.904]]}, "run_times": ["melt and quench of 2 cells with the learned potential PET-MAD, 64 runs (169 atoms): 3,075 to 6,263 s each on 4 vCPUs (AMD EPYC, Intel Xeon).", "r²SCAN relaxation, 128 runs (169 atoms): 196 to 2,552 s each on 16 vCPUs (AMD EPYC, Intel Xeon).", "HSE06 single point, 4 runs (169 atoms): 433 to 587 s each on 16 vCPUs (AMD EPYC)."]}